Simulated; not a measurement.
{"material": "amorphous SiO₂/largely crystalline HfO₂ with an oxide layer of 50% Gd and 50% Ho", "family": "dipole layers between amorphous silica and largely crystalline hafnia", "design": {"dopant": "Ho", "codopant": "Gd", "share": 50}, "added_cations_1e14_per_cm2": {"Gd": 3.63, "Ho": 3.63}, "method": "Learned potentials made this structure. NEP89 quenched the two films, and PET-MAD relaxed them, and then, with every mass set to 25 u, melted the middle of the stack at 5000 K, held it at 3200 K for 4.5 ps, cooled it to 1400 K in 9 ps and then to 100 K, and relaxed it. r²SCAN in VASP at 420 eV (PAW, Γ point, dipole correction) then relaxed it for up to 12 steps, towards 0.12 eV/Å. Atoms tagged 0 stayed where the potentials put them, and those tagged 2 moved as one body. A threshold shift is the vacuum step of a blank, which is the same stack with a layer of HfO₂, less this stack's. The learned potential is poor for open 4f shells, so it melted Y in place of Gd, and only the DFT relaxation tells the two apart. There Gd is trivalent, with its 4f electrons held in the core, so their levels are left out of the gap. The learned potential is poor for open 4f shells, so it melted Y in place of Ho, and only the DFT relaxation tells the two apart. There Ho is trivalent, with its 4f electrons held in the core, so their levels are left out of the gap. Our DFT code has no PAW file of Eu, Gd or Yb with 4f in the core, so VASP calculated these cells. The undoped ones are our DFT code's.", "check_against_measurements": "This method missed its check: for six elements, differences between mean shifts were 0.32 V off, where 0.25 was allowed and predicting no change gives 0.44. That supports a large change's direction, and not its size. The other quantities are unchecked. Measured with Gd alone, in other stacks: about −0.35 V from a cap of unknown dose, though +0.11 V without the gate's silicon overlayer (Caraveo-Frescas et al., Applied Physics Letters, 2012). No measured shift was compared for Ho.", "limits": "There is no silicon channel, gate metal or fixed charge, and the layer was put at the interface by hand. The potentials have no explicit long-range electrostatics. PET-MAD's energies favour large dipoles more than r²SCAN's do, so it probably exaggerates differences between layers. The slab's free faces can set its gap. The melt's height is fixed by an assumed volume for each oxide, which the added thickness mostly repeats.", "note": "This is one small glass. Its step scatters from glass to glass by 0.6 to 1.2 V, depending on the layer, so only the mean of many is a prediction. A state's shares are of its weight inside VASP's PAW spheres, and another division would give other shares.", "caution": "Some of these results are doubtful; see the notes after them.", "zero_of_the_shifts": "The blank only adds HfO₂ to HfO₂, which should shift nothing, yet its vacuum step lies 0.26 ± 0.05 V from that of the stack with no layer, for an unknown cause. So the zero of these shifts is unsure by about that much, and those from the blank were mostly more negative than the measured ones.", "threshold_shift_of_all_cells_V": {"mean": -0.358, "standard_error": 0.07, "cells": 127, "mean_from_the_stack_with_no_layer": -0.099}, "r2SCAN": {"vacuum_step_hafnia_less_silica_eV": -0.719, "slab_gap_eV": 4.025, "highest_filled_state_shares": {"O": 0.91, "Si": 0.0, "Hf": 0.06, "Ho": 0.03, "Gd": 0.0}, "lowest_empty_state_shares": {"O": 0.14, "Si": 0.0, "Hf": 0.85, "Ho": 0.01, "Gd": 0.0}, "threshold_shift_V": -0.548, "largest_force_left_eV_per_angstrom": 0.275, "dopants": {"Gd": {"effective_coordination_number": 5.19, "oxygen_bond_angstrom": 2.255, "share_of_its_oxygens_on_Si": 0.41, "share_of_its_oxygens_on_Hf": 0.65}, "Ho": {"effective_coordination_number": 5.5, "oxygen_bond_angstrom": 2.275, "share_of_its_oxygens_on_Si": 0.48, "share_of_its_oxygens_on_Hf": 0.62}}, "Si_O_Si_bridges": 40, "oxygens_on_one_Si": 15, "O_O_bonds": 0}, "structure_from_the_learned_potentials": {"cell_angstrom": [10.5, 10.5, 29.0], "elements": "O O Si O O O O O O Si Si O Si Si Si O O O Si O O O Si O O O Si Si O O Si O O O Si O Si O O Si O O O O O Si O Si O Si Si O O Si Si Si O O O O O Si O O O O Si Si O O O O Hf O O Hf Hf O O Hf O O O Hf O O O O O O O O O Hf O O O Hf Hf O O Hf O Hf O O Hf O Hf O Hf O O O Hf O Hf Hf O O O O O Hf Hf O Hf Hf Hf Hf O O O O O O Hf O O O O Hf O O O Ho Ho O Gd O O O Gd Ho O O O Gd Ho O O O Gd O", "tags": "01111011100000101111101111100001011011100010001001100011011011101101010121122121111122211211222211222111122221212111122222112112111111221122222211111111111111111111", "positions_angstrom": [[4.499, 5.243, 7.941], [2.517, 1.044, 10.548], [4.395, 2.32, 13.757], [9.014, 1.409, 15.269], [3.598, 6.136, 12.409], [5.368, 9.921, 7.77], [4.907, 8.406, 14.759], [0.984, 9.463, 10.343], [7.888, 6.337, 10.997], [0.792, 3.009, 8.591], [7.914, 2.068, 6.317], [8.447, 5.785, 8.45], [2.76, 0.124, 5.576], [0.438, 2.083, 5.806], [9.014, 6.351, 9.84], [2.792, 8.955, 5.163], [0.708, 1.745, 12.489], [1.015, 7.114, 11.637], [0.275, 3.036, 11.597], [4.172, 3.533, 12.658], [10.28, 5.392, 10.17], [0.823, 3.657, 5.422], [4.601, 4.989, 12.037], [5.887, 1.188, 9.739], [6.117, 5.288, 12.478], [8.551, 5.648, 13.488], [1.671, 1.201, 13.694], [3.788, 9.513, 7.964], [1.086, 4.467, 7.872], [6.609, 2.054, 5.312], [2.963, 7.455, 5.994], [4.549, 4.492, 10.422], [4.731, 3.863, 5.686], [3.22, 1.307, 13.256], [3.482, 4.744, 9.157], [4.02, 1.155, 5.158], [0.98, 3.482, 15.674], [9.707, 8.94, 12.316], [6.064, 3.543, 17.095], [8.201, 5.135, 6.993], [9.337, 1.757, 5.564], [6.716, 5.608, 6.424], [2.982, 9.36, 12.066], [8.079, 3.522, 7.021], [2.84, 0.066, 7.196], [6.01, 0.874, 8.186], [2.687, 3.275, 9.101], [5.057, 2.26, 5.844], [9.622, 5.495, 6.223], [2.499, 9.952, 10.666], [7.39, 6.286, 12.527], [3.342, 8.028, 7.471], [1.396, 0.926, 5.116], [5.08, 5.308, 6.411], [1.23, 5.694, 10.864], [8.977, 4.068, 13.732], [7.493, 1.018, 7.507], [8.584, 3.639, 17.333], [3.387, 8.896, 17.475], [1.676, 6.366, 6.011], [2.428, 5.834, 9.759], [6.526, 8.484, 14.572], [1.359, 4.271, 11.712], [4.261, 6.503, 5.613], [3.54, 9.434, 9.535], [9.35, 3.441, 12.275], [0.707, 5.04, 6.36], [0.035, 8.405, 11.083], [0.707, 1.94, 7.388], [1.57, 2.182, 14.974], [5.08, 1.998, 7.457], [9.62, 7.841, 9.833], [9.049, 4.734, 22.345], [7.19, 6.084, 18.15], [4.306, 2.725, 15.299], [3.797, 2.147, 23.45], [7.297, 2.148, 23.452], [0.542, 7.916, 17.868], [5.546, 6.096, 23.825], [0.516, 6.798, 19.789], [1.935, 9.952, 20.274], [5.481, 9.878, 20.284], [7.207, 8.818, 18.556], [0.341, 3.716, 19.33], [0.293, 8.87, 22.069], [9.05, 3.292, 23.874], [3.797, 8.87, 22.066], [5.676, 5.125, 20.221], [7.147, 7.698, 15.906], [3.801, 6.148, 21.867], [9.024, 10.205, 20.235], [9.087, 7.424, 19.542], [7.291, 8.868, 22.067], [9.042, 9.982, 22.352], [7.295, 6.15, 21.867], [9.042, 0.848, 23.825], [9.498, 6.365, 16.31], [0.356, 0.624, 19.774], [5.545, 9.986, 22.355], [7.301, 3.62, 22.059], [2.046, 3.289, 23.868], [0.972, 6.349, 16.536], [7.141, 9.969, 14.572], [7.155, 0.243, 19.523], [9.229, 4.675, 20.217], [0.297, 6.15, 21.865], [5.55, 4.736, 22.343], [5.546, 0.851, 23.831], [0.294, 7.393, 23.455], [5.787, 1.644, 13.458], [3.795, 7.394, 23.455], [2.422, 7.451, 19.844], [9.041, 8.538, 23.879], [4.998, 7.48, 19.332], [8.83, 7.978, 17.386], [1.882, 4.935, 20.304], [7.007, 7.065, 19.808], [0.295, 2.146, 23.449], [2.045, 6.094, 23.821], [3.799, 3.618, 22.057], [2.045, 0.847, 23.822], [0.293, 0.899, 21.866], [5.966, 2.029, 19.784], [4.235, 4.248, 16.687], [7.292, 7.394, 23.456], [9.484, 2.162, 19.346], [3.725, 5.771, 19.612], [2.045, 9.981, 22.35], [9.35, 1.786, 17.184], [3.653, 9.19, 19.418], [0.581, 3.054, 17.188], [1.667, 2.242, 19.875], [3.719, 0.629, 18.69], [0.603, 5.447, 18.326], [3.803, 0.899, 21.868], [2.045, 8.537, 23.878], [3.9, 2.089, 19.84], [3.815, 3.766, 18.726], [7.292, 0.9, 21.868], [0.297, 3.619, 22.055], [5.542, 8.541, 23.884], [2.049, 4.733, 22.343], [9.046, 6.096, 23.823], [5.548, 3.294, 23.87], [1.187, 10.29, 14.292], [7.466, 5.174, 16.09], [6.766, 1.707, 15.403], [3.472, 6.026, 17.62], [5.01, 7.5, 16.928], [1.801, 7.656, 15.301], [5.266, 5.646, 15.75], [6.977, 7.695, 13.198], [1.446, 9.538, 16.51], [7.235, 3.71, 19.077], [10.29, 4.088, 14.715], [9.648, 9.199, 16.086], [7.675, 3.55, 14.508], [9.344, 10.025, 14.141], [4.239, 2.122, 10.671], [0.066, 2.696, 9.977], [2.073, 4.666, 15.833], [0.327, 0.417, 17.801], [3.082, 7.893, 13.499], [7.531, 0.982, 17.684]]}, "structure_after_r2SCAN": {"cell_angstrom": [10.5, 10.5, 29.0], "elements": "O O Si O O O O O O Si Si O Si Si Si O O O Si O O O Si O O O Si Si O O Si O O O Si O Si O O Si O O O O O Si O Si O Si Si O O Si Si Si O O O O O Si O O O O Si Si O O O O Hf O O Hf Hf O O Hf O O O Hf O O O O O O O O O Hf O O O Hf Hf O O Hf O Hf O O Hf O Hf O Hf O O O Hf O Hf Hf O O O O O Hf Hf O Hf Hf Hf Hf O O O O O O Hf O O O O Hf O O O Ho Ho O Gd O O O Gd Ho O O O Gd Ho O O O Gd O", "tags": "01111011100000101111101111100001011011100010001001100011011011101101010121122121111122211211222211222111122221212111122222112112111111221122222211111111111111111111", "positions_angstrom": [[4.499, 5.243, 7.941], [2.502, 1.076, 10.438], [4.359, 2.341, 13.709], [8.951, 1.5, 15.198], [3.501, 6.122, 12.351], [5.368, 9.921, 7.77], [4.836, 8.452, 14.667], [0.968, 9.48, 10.213], [7.854, 6.365, 10.95], [0.792, 3.009, 8.591], [7.914, 2.068, 6.317], [8.447, 5.785, 8.45], [2.76, 0.124, 5.576], [0.438, 2.083, 5.806], [9.006, 6.365, 9.826], [2.792, 8.955, 5.163], [0.663, 1.738, 12.408], [1.023, 7.159, 11.579], [0.242, 3.068, 11.57], [4.146, 3.564, 12.631], [10.276, 5.419, 10.173], [0.823, 3.657, 5.422], [4.556, 5.012, 12.002], [5.853, 1.2, 9.736], [6.058, 5.362, 12.437], [8.506, 5.715, 13.425], [1.644, 1.208, 13.604], [3.788, 9.513, 7.964], [1.086, 4.467, 7.872], [6.609, 2.054, 5.312], [2.963, 7.455, 5.994], [4.534, 4.484, 10.4], [4.731, 3.863, 5.686], [3.192, 1.342, 13.16], [3.472, 4.741, 9.14], [4.02, 1.155, 5.158], [0.939, 3.504, 15.596], [9.732, 8.966, 12.245], [5.994, 3.592, 17.028], [8.201, 5.135, 6.993], [9.337, 1.757, 5.564], [6.716, 5.608, 6.424], [2.873, 9.443, 12.033], [8.079, 3.522, 7.021], [2.84, 0.066, 7.196], [6.01, 0.874, 8.186], [2.671, 3.274, 9.092], [5.057, 2.26, 5.844], [9.622, 5.495, 6.223], [2.46, 9.987, 10.597], [7.339, 6.351, 12.471], [3.342, 8.028, 7.471], [1.396, 0.926, 5.116], [5.08, 5.308, 6.411], [1.239, 5.716, 10.849], [8.932, 4.142, 13.69], [7.493, 1.018, 7.507], [8.489, 3.669, 17.24], [3.317, 8.904, 17.41], [1.676, 6.366, 6.011], [2.419, 5.836, 9.725], [6.452, 8.556, 14.48], [1.342, 4.29, 11.7], [4.261, 6.503, 5.613], [3.55, 9.425, 9.535], [9.328, 3.486, 12.255], [0.707, 5.04, 6.36], [0.038, 8.437, 11.002], [0.707, 1.94, 7.388], [1.521, 2.236, 14.846], [5.08, 1.998, 7.457], [9.6, 7.855, 9.785], [8.954, 4.813, 22.209], [7.042, 6.154, 18.031], [4.247, 2.736, 15.25], [3.703, 2.226, 23.315], [7.203, 2.227, 23.317], [0.41, 7.899, 17.724], [5.452, 6.176, 23.69], [0.414, 6.825, 19.64], [1.836, 10.008, 20.152], [5.38, 9.954, 20.167], [7.079, 8.859, 18.441], [0.269, 3.765, 19.227], [0.199, 8.95, 21.933], [8.955, 3.371, 23.739], [3.702, 8.949, 21.93], [5.597, 5.158, 20.104], [7.084, 7.753, 15.792], [3.706, 6.227, 21.731], [8.923, 10.273, 20.113], [8.978, 7.462, 19.396], [7.197, 8.948, 21.932], [8.947, 10.062, 22.216], [7.2, 6.229, 21.731], [8.948, 0.927, 23.689], [9.318, 6.392, 16.226], [0.263, 0.688, 19.666], [5.45, 10.065, 22.219], [7.207, 3.699, 21.923], [1.952, 3.368, 23.732], [0.774, 6.336, 16.388], [7.047, 10.05, 14.518], [7.052, 0.286, 19.396], [9.172, 4.767, 20.091], [0.203, 6.23, 21.73], [5.455, 4.815, 22.208], [5.451, 0.93, 23.696], [0.199, 7.472, 23.319], [5.758, 1.684, 13.394], [3.701, 7.473, 23.319], [2.31, 7.487, 19.7], [8.947, 8.617, 23.744], [4.908, 7.535, 19.301], [8.713, 8.029, 17.264], [1.789, 4.993, 20.176], [6.916, 7.108, 19.704], [0.201, 2.226, 23.313], [1.95, 6.173, 23.686], [3.705, 3.697, 21.921], [1.951, 0.927, 23.686], [0.199, 0.978, 21.73], [5.877, 2.065, 19.645], [4.17, 4.283, 16.612], [7.197, 7.473, 23.32], [9.414, 2.228, 19.249], [3.64, 5.807, 19.512], [1.95, 10.06, 22.214], [9.259, 1.839, 17.118], [3.561, 9.215, 19.338], [0.509, 3.054, 17.091], [1.584, 2.286, 19.753], [3.617, 0.656, 18.568], [0.535, 5.464, 18.186], [3.708, 0.978, 21.732], [1.95, 8.616, 23.742], [3.803, 2.11, 19.715], [3.73, 3.785, 18.636], [7.198, 0.979, 21.733], [0.203, 3.698, 21.919], [5.448, 8.62, 23.748], [1.954, 4.812, 22.208], [8.951, 6.175, 23.688], [5.453, 3.373, 23.734], [1.165, 10.309, 14.226], [7.352, 5.196, 16.027], [6.718, 1.774, 15.336], [3.486, 6.042, 17.552], [4.992, 7.538, 16.876], [1.678, 7.641, 15.227], [5.192, 5.655, 15.635], [6.932, 7.78, 13.106], [1.382, 9.561, 16.439], [7.135, 3.749, 18.976], [10.257, 4.201, 14.675], [9.55, 9.223, 15.964], [7.621, 3.61, 14.443], [9.261, 10.12, 14.025], [4.225, 2.124, 10.678], [0.027, 2.726, 9.956], [2.023, 4.69, 15.791], [0.181, 0.43, 17.71], [2.977, 7.921, 13.436], [7.445, 1.009, 17.575]]}, "notes_on_the_results": {"known_limit": "Where our DFT code holds a lanthanide's 4f shell in the core, it uses pslibrary's PAW files with an added f projector. That projector was set by agreement with VASP, so a repeat in VASP isn't wholly independent. "}, "run_times": ["melt and quench of 2 cells with the learned potential PET-MAD, 64 runs (164 atoms): 2,110 to 5,670 s each on 4 vCPUs (AMD EPYC, Intel Xeon).", "r²SCAN relaxation in VASP, 128 runs (164 atoms): 1,532 to 10,243 s each on 16 vCPUs (AMD EPYC, Intel Xeon).", "HSE06 single point in VASP, 4 runs (164 atoms): 1,679 to 2,540 s each on 16 vCPUs (AMD EPYC, Intel Xeon)."]}